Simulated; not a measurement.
{"formula": "Zn2(BO3)(OH)", "space_group": "P2_1", "property": "phonon spectrum", "method": {"name": "harmonic phonons by finite displacements in r²SCAN", "program": "The DFT code for the forces and phonopy 4.13 for the interpolation, with our own scripts for the force constants and sums", "known_error": "In our tests of r²SCAN on insulators without moments, the highest optical frequency at Γ, without any longitudinal shift, was typically 1.3% from the measured one (91 crystals) and the entropy at 298 K 1.2% (62), with nine in ten within about 6 and 4%, but one soft polar mode was 30% too low."}, "notes": ["The force constants are from frozen waves at 8 distinct wavevectors, on a superlattice that is at least 9 Å across.", "The LO–TO splitting is from Born charges and ε∞ found by perturbation theory with r²SCAN.", "The optical frequencies at Γ are without the shift of the longitudinal modes.", "On a superlattice under 10 Å across the displacements may be off by 5% or more, since it has few of the long waves on which they rest.", "The sums over the modes are given whether or not the crystal survives to each temperature, and leave out anharmonicity and thermal expansion.", "An instability between the calculated wavevectors could be missed, as could a weak one to a uniform strain.", "The Debye temperature is that of a Debye spectrum with the same mean frequency, and can lie far from the usual one, which rests on the sound waves.", "The dispersion's lines are in the reciprocal axes of the conventional cell, and run from Γ up to the wave that doubles the primitive cell. A point with * is interpolated, which is least sure for the lowest branches, and can make a real mode imaginary. At ζ = 0 the longitudinal modes have their shift for that direction. On a superlattice under 10 Å across, a low mode with * can be off by half or more, as one was in our test of HfVGe.", "Wavevectors q are in the reciprocal axes of the conventional cell.", "The remaining notes are on the crystal's structure and ground state.", "The gap in r²SCAN is typically 20 to 30% too narrow, by our tests."], "values": {"has_imaginary_modes": false, "highest_frequency_cm-1": 3554, "optical_frequencies_at_gamma_cm-1": [83, 100, 107, 124, 128, 148, 153, 160, 174, 176, 180, 208, 219, 229, 253, 261, 265, 376, 385, 390, 394, 402, 416, 455, 475, 523, 524, 665, 671, 687, 701, 702, 704, 714, 901, 966, 968, 1046, 1048, 1254, 1269, 1282, 1328, 3482, 3545], "highest_longitudinal_frequency_at_gamma_cm-1": 3554, "frequencies_at_zone_boundary_cm-1": {"q = (0, 0, 1/2)": [27, 60, 68, 78, 81, 105, 131, 139, 139, 142, 154, 167, 182, 185, 208, 231, 240, 241, 263, 268, 383, 391, 398, 407, 409, 427, 463, 470, 525, 525, 666, 670, 692, 696, 704, 714, 718, 903, 966, 968, 1046, 1051, 1266, 1267, 1325, 1339, 3482, 3552], "q = (1/2, 0, 1/2)": [37, 47, 69, 95, 101, 110, 122, 124, 130, 147, 160, 163, 174, 187, 208, 214, 221, 248, 273, 284, 371, 376, 401, 401, 409, 414, 456, 491, 527, 539, 666, 673, 689, 695, 704, 707, 724, 900, 966, 970, 1046, 1055, 1256, 1268, 1280, 1350, 3482, 3547], "q = (1/2, 0, 0)": [53, 71, 77, 81, 88, 101, 117, 137, 138, 146, 151, 172, 176, 190, 196, 210, 244, 244, 268, 270, 383, 384, 402, 404, 404, 409, 473, 477, 531, 536, 669, 669, 694, 695, 701, 712, 715, 900, 966, 967, 1046, 1054, 1264, 1271, 1316, 1332, 3482, 3546], "q = (0, 1/2, 0)": [60, 60, 96, 96, 111, 111, 135, 135, 145, 145, 158, 158, 193, 193, 207, 207, 250, 250, 269, 269, 389, 389, 396, 396, 428, 428, 454, 454, 522, 522, 660, 660, 695, 695, 709, 709, 807, 807, 968, 968, 1047, 1047, 1299, 1299, 1334, 1334, 3523, 3523], "q = (0, 1/2, 1/2)": [64, 64, 91, 91, 112, 112, 130, 130, 135, 135, 165, 165, 184, 184, 208, 208, 254, 254, 272, 272, 389, 389, 397, 397, 428, 428, 456, 456, 521, 521, 656, 656, 698, 698, 709, 709, 807, 807, 968, 968, 1047, 1047, 1288, 1288, 1341, 1341, 3522, 3522], "q = (1/2, 1/2, 0)": [69, 69, 111, 111, 113, 113, 124, 124, 132, 132, 146, 146, 188, 188, 210, 210, 256, 256, 271, 271, 391, 391, 402, 402, 421, 421, 452, 452, 524, 524, 656, 656, 699, 699, 710, 710, 805, 805, 967, 967, 1051, 1051, 1294, 1294, 1324, 1324, 3521, 3521], "q = (1/2, 1/2, 1/2)": [72, 72, 91, 91, 113, 113, 131, 131, 139, 139, 154, 154, 182, 182, 210, 210, 250, 250, 276, 276, 392, 392, 399, 399, 422, 422, 455, 455, 524, 524, 657, 657, 697, 697, 709, 709, 806, 806, 968, 968, 1051, 1051, 1305, 1305, 1312, 1312, 3520, 3520]}, "dispersion_cm-1": {"(ζ, 0, 0)": {"ζ = 0": [0, 0, 0, 83, 100, 107, 126, 128, 148, 160, 160, 173, 179, 180, 208, 221, 230, 256, 261, 277, 385, 385, 394, 398, 402, 426, 455, 488, 524, 537, 665, 672, 687, 701, 702, 714, 714, 903, 966, 968, 1046, 1053, 1254, 1281, 1328, 1328, 3482, 3549], "ζ = 1/4*": [32, 46, 61, 86, 92, 106, 113, 137, 142, 149, 164, 166, 181, 183, 204, 217, 229, 258, 265, 272, 383, 386, 396, 400, 405, 419, 463, 485, 526, 537, 666, 671, 689, 700, 701, 712, 715, 901, 966, 967, 1046, 1053, 1257, 1277, 1320, 1331, 3482, 3548], "ζ = 1/2": [53, 71, 77, 81, 88, 101, 117, 137, 138, 146, 151, 172, 176, 190, 196, 210, 244, 244, 268, 270, 383, 384, 402, 404, 404, 409, 473, 477, 531, 536, 669, 669, 694, 695, 701, 712, 715, 900, 966, 967, 1046, 1054, 1264, 1271, 1316, 1332, 3482, 3546]}, "(0, ζ, 0)": {"ζ = 0": [0, 0, 0, 83, 100, 107, 124, 128, 148, 153, 166, 174, 176, 181, 219, 221, 229, 253, 262, 265, 376, 390, 390, 399, 416, 441, 462, 475, 523, 524, 668, 671, 689, 702, 704, 711, 715, 901, 966, 968, 1047, 1048, 1269, 1282, 1328, 1354, 3497, 3545], "ζ = 1/4*": [27, 63, 81, 84, 97, 107, 131, 135, 147, 149, 163, 168, 178, 189, 215, 218, 230, 256, 261, 267, 382, 389, 392, 400, 419, 438, 455, 467, 522, 523, 664, 666, 691, 698, 706, 712, 740, 874, 967, 968, 1047, 1047, 1278, 1302, 1319, 1350, 3505, 3539], "ζ = 1/2": [60, 60, 96, 96, 111, 111, 135, 135, 145, 145, 158, 158, 193, 193, 207, 207, 250, 250, 269, 269, 389, 389, 396, 396, 428, 428, 454, 454, 522, 522, 660, 660, 695, 695, 709, 709, 807, 807, 968, 968, 1047, 1047, 1299, 1299, 1334, 1334, 3523, 3523]}, "(0, 0, ζ)": {"ζ = 0": [0, 0, 0, 83, 100, 107, 126, 128, 148, 160, 164, 173, 176, 180, 208, 223, 231, 257, 261, 268, 385, 387, 394, 402, 414, 436, 455, 477, 524, 527, 665, 671, 687, 701, 702, 714, 717, 903, 966, 968, 1046, 1051, 1254, 1282, 1328, 1336, 3482, 3552], "ζ = 1/4*": [20, 37, 48, 73, 100, 107, 122, 135, 144, 155, 160, 168, 176, 186, 207, 227, 233, 252, 262, 268, 384, 389, 396, 405, 411, 431, 459, 474, 524, 527, 666, 670, 689, 698, 704, 714, 718, 903, 966, 968, 1046, 1051, 1257, 1277, 1326, 1338, 3482, 3552], "ζ = 1/2": [27, 60, 68, 78, 81, 105, 131, 139, 139, 142, 154, 167, 182, 185, 208, 231, 240, 241, 263, 268, 383, 391, 398, 407, 409, 427, 463, 470, 525, 525, 666, 670, 692, 696, 704, 714, 718, 903, 966, 968, 1046, 1051, 1266, 1267, 1325, 1339, 3482, 3552]}}, "density_of_states": {"bin_width_cm-1": 200, "percent_of_modes": [29, 19, 14, 15, 6, 4, 8, 0, 0, 0, 0, 0, 0, 0, 0, 0, 0, 4]}, "mean_frequency_cm-1": 617, "mean_frequency_by_element_cm-1": {"Zn": 187, "H": 1702, "B": 903, "O": 488}, "debye_temperature_of_the_mean_frequency_K": 1183, "widest_gap_cm-1": 2115, "branch_groups": [{"branches": 20, "range_cm-1": [0, 284], "kinetic_energy_percent": {"Zn": 52, "O": 44}}, {"branches": 6, "range_cm-1": [371, 442], "kinetic_energy_percent": {"O": 70, "Zn": 19}}, {"branches": 2, "range_cm-1": [451, 491], "kinetic_energy_percent": {"O": 78, "Zn": 13}}, {"branches": 2, "range_cm-1": [521, 543], "kinetic_energy_percent": {"O": 85}}, {"branches": 2, "range_cm-1": [656, 673], "kinetic_energy_percent": {"O": 90}}, {"branches": 6, "range_cm-1": [687, 904], "kinetic_energy_percent": {"O": 42, "H": 31, "B": 26}}, {"branches": 2, "range_cm-1": [964, 971], "kinetic_energy_percent": {"O": 99}}, {"branches": 2, "range_cm-1": [1046, 1061], "kinetic_energy_percent": {"H": 93}}, {"branches": 4, "range_cm-1": [1254, 1367], "kinetic_energy_percent": {"B": 72, "O": 27}}, {"branches": 2, "range_cm-1": [3482, 3554], "kinetic_energy_percent": {"H": 94}}], "zero_point_energy_meV_per_atom": 114.7, "vibrational_free_energy_meV_per_atom": {"50 K": 114, "100 K": 113, "200 K": 104, "298 K": 89, "600 K": 13, "1000 K": -138}, "vibrational_entropy_J_per_K_mol_atoms": {"50 K": 1.6, "100 K": 5.2, "200 K": 11.9, "298 K": 17.5, "600 K": 30.3, "1000 K": 41.4}, "isochoric_heat_capacity_J_per_K_mol_atoms": {"50 K": 3.2, "100 K": 7.2, "200 K": 12.4, "298 K": 15.7, "600 K": 20.5, "1000 K": 22.7}, "isochoric_specific_heat_at_298_K_J_per_g_K": 0.606, "mean_on_site_force_constant_N_per_m": {"Zn": 198, "H": 263, "B": 631, "O": 360}, "rms_displacement_along_one_axis_at_298_K_Å": {"Zn": 0.108, "H": 0.173, "B": 0.1, "O": 0.119}, "rms_displacement_along_one_axis_at_0_K_Å": {"Zn": 0.046, "H": 0.133, "B": 0.055, "O": 0.063}, "rms_displacement_by_axis_at_298_K_Å": {"Zn": {"a": 0.115, "b": 0.094, "c": 0.12}, "H": {"a": 0.165, "b": 0.184, "c": 0.171}, "B": {"a": 0.109, "b": 0.084, "c": 0.11}, "O": {"a": 0.129, "b": 0.104, "c": 0.132}}}, "structure": {"cell": {"a": 5.668, "b": 4.922, "c": 6.808, "beta": 98.31}, "sites": [["Zn", "2a", 0.0572, 0, 0.1454], ["Zn", "2a", 0.4273, 0.5171, 0.6277], ["H", "2a", 0.0208, 0.6783, 0.5345], ["B", "2a", 0.3268, 0.5021, 0.2078], ["O", "2a", 0.0822, 0.5174, 0.6089], ["O", "2a", 0.1553, 0.6375, 0.0816], ["O", "2a", 0.3456, 0.2243, 0.1922], ["O", "2a", 0.4719, 0.6376, 0.3549]], "relaxed_in": "r²SCAN", "starting_structure": "a calculated one from the Open Quantum Materials Database"}, "ground_state": {"method": "r²SCAN", "program": "dft", "energy_above_hull_meV_per_atom": 9, "magnetic_order": "none"}, "notes_on_the_results": {"notes": ["The zone's boundary is listed only where a wave doubles the cell. The softest mode there has 67% of its kinetic energy on Zn and 28% on O."]}, "run_times": {"this_property": ["r²SCAN single point, 49 runs (16 atoms, 64 k-points): 11 to 15 s each on 4 vCPUs (AMD EPYC), summing to 11 min.", "r²SCAN single point, 168 runs (32 atoms, 32 k-points): 6 to 13 s each on 16 vCPUs (AMD EPYC), summing to 27 min.", "r²SCAN DFPT permittivity and Born charges with their ground state (16 atoms, 48 k-points, further k-points of its own for the field's response): 39 s on 4 vCPUs (Intel Xeon 6975P-C).", "phonopy, phonon spectrum and thermal properties from given force constants (16 atoms): 5 s on 4 vCPUs (AMD EPYC).", "phonopy, phonon density of states from given force constants (16 atoms): 3 s on 4 vCPUs (AMD EPYC).", "phonopy, phonon dispersion from given force constants (16 atoms): 1 s on 4 vCPUs (AMD EPYC).", "Together these used 8.0 vCPU-hours."]}}